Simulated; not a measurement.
{"formula": "K2(N3)Br", "space_group": "P4/mbm", "property": "refractive index and optical absorption", "method": {"name": "r²SCAN by independent particles, moved to HSE06's gap, without excitons, local fields, phonons or spin–orbit coupling", "program": "dft", "known_error": "In our tests on 54 crystals with direct gaps over 1.2 eV, it missed the refractive index measured below the gap by 3% on average, while Abbe numbers were about a quarter too high, and absorption near the edge was often only half the measured."}, "notes": ["Local fields, which are strong in a molecule or a molecular ion, would lower the index most along its bonds, and can halve the birefringence.", "The onsets rest on HSE06's gap, which is too narrow in such halides, and leave out excitons, which lower a real edge and so take back part of that error. In our tests on five, that gap lay from 1.5 eV under the measured edge of absorption to 0.3 above it.", "The remaining notes are on the crystal's structure and ground state.", "r²SCAN makes azides too stable beside N₂. So an azide can seem stable though the real one would release energy by giving off N₂.", "The gap in r²SCAN is typically 20 to 30% too narrow, by our tests."], "values": {"refractive_index_at_long_wavelengths": 1.71, "electronic_permittivity": 2.93, "refractive_index_at_589_nm": 1.74, "refractive_index_at_589_nm_by_polarisation": {"across c": 1.82, "along c": 1.57}, "birefringence_at_long_wavelengths": 0.227, "birefringence_at_589_nm": 0.252, "abbe_number": 30, "onset_of_direct_absorption_at_1_per_μm_eV": 5.63, "onset_above_band_gap_eV": 0.57, "onset_of_direct_absorption_at_10_per_μm_eV": 6.11, "direct_absorption_at_589_nm_per_μm": 0, "efficiency_of_an_ideal_solar_cell_0.5_μm_thick_by_direct_absorption_percent": 0.0}, "structure": {"cell": {"a": 5.887, "c": 7.416}, "sites": [["K", "4e", 0, 0, 0.2521], ["N", "2c", 0, 0.5, 0.5], ["N", "4h", 0.1411, 0.6411, 0.5], ["Br", "2d", 0, 0.5, 0]], "relaxed_in": "r²SCAN", "starting_structure": "a calculated one, made by putting other elements into a structure from the Materials Project or the Crystallography Open Database and relaxing it with the learned potential PET-OMat"}, "ground_state": {"method": "r²SCAN", "program": "dft", "energy_above_hull_meV_per_atom": 13, "magnetic_order": "none"}, "notes_on_the_results": {"notes": ["Every transition is moved up by 0.64 eV, which makes the least direct gap 5.06 eV, as in HSE06. That is also its band gap.", "The transition across r²SCAN's least direct gap, at Z, is forbidden or nearly so: its Kane energy 2|p|²/m is under 0.01 eV. The first transition at that point whose mean Kane energy is 1 eV or more lies 1.04 eV higher.", "Direct absorption that is under 1 per μm, but can still matter in a thick piece, begins at the least direct gap of 5.06 eV.", "Some polarisation reaches 1 per μm at 5.61 eV, and at 6.66 eV all of them do, a spread of 1.06 eV. By axis, it is first reached at 5.61 eV across c and 6.66 eV along c.", "Up to 12 eV, the mean ε₂, smoothed by 0.1 eV, has peaks of 9.7 at 6.5 eV and 3.3 at 9.0 eV."]}, "run_times": {"this_property": ["HSE06 single point (12 atoms, 32 k-points): 20 s on 16 vCPUs (Intel Xeon).", "r²SCAN single point with independent-particle optics (12 atoms, 64 k-points, 89 bands, k·p interpolation between the k-points): 60 s on 4 vCPUs (Intel Xeon).", "r²SCAN single point with independent-particle optics (12 atoms, 64 k-points, 1 k-point for the optics, 26 empty bands): 20 s on 4 vCPUs (Intel Xeon).", "Together these used 11 vCPU-minutes."]}}